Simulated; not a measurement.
{"formula": "Bi2InTe4", "space_group": "R-3m", "property": "relaxed structure and formation energy", "method": {"name": "r²SCAN+rVV10", "program": "dft", "known_error": "On layered crystals in our tests, it missed measured formation enthalpies by 0.08 eV per atom and volumes by 1.9% on average. Its competing phases and elements may have used any of our builds. Put on one zero, their energies agreed within 0.13 meV per atom in nine of ten, but about one magnetic run in fifty ended in another state."}, "notes": ["A learned potential took the relaxation's first steps, and DFT finished it. No distortion of lower symmetry was looked for, except any that an order of spins or orbitals brings, so the crystal may be unstable against one.", "The values with spin–orbit coupling rest on a further run, with no atom moved. All the others leave it out. In our tests on four compounds of Pb, formation energies lay 0.12 eV per atom below measured enthalpies on average without the coupling, and 0.03 below with it.", "The hull is built from a list of measured and predicted phases of these elements, in the same method. Most of those were relaxed by a learned potential and then loosely by DFT, which in a few left the potential's cell as it was.", "Without spin–orbit coupling, which lowers free atoms of Tl, Pb, Bi and Po, the cohesive energy is too high.", "The states at the Fermi level are averaged over about 0.1 eV.", "A label such as Te1 counts that element's sites, in the structure's order.", "The formation energy is relative to rhombohedral Bi, fcc In and trigonal Te.", "Our list of phases has no other structure of this formula, so none was compared."], "structure": {"cell": {"a": 4.357, "c": 42.951}, "sites": [["Bi", "6c", 0, 0, 0.2432], ["In", "3a", 0, 0, 0], ["Te", "6c", 0, 0, 0.1306], ["Te", "6c", 0, 0, 0.3749]], "relaxed_in": "r²SCAN+rVV10", "before_relaxation": {"source": "a calculated one from the Alexandria database", "space_group": "R-3m", "cell": {"a": 4.431, "c": 43.519}, "sites": [["Bi", "6c", 0, 0, 0.2436], ["In", "3a", 0, 0, 0], ["Te", "6c", 0, 0, 0.1294], ["Te", "6c", 0, 0, 0.3753]]}}, "values": {"formation_energy_eV_per_atom": -0.281, "energy_above_hull_meV_per_atom": 36, "cohesive_energy_eV_per_atom": 2.82, "band_gap_eV": 0.0, "states_at_fermi_level_per_eV_per_atom": 0.47, "unenhanced_sommerfeld_coefficient_mJ_per_K2_per_mol_of_atoms": 1.1, "density_g_per_cm3": 7.36, "volume_Å3_per_atom": 33.62, "magnetic_order": "none", "formation_energy_with_spin_orbit_eV_per_atom": -0.229, "band_gap_with_spin_orbit_eV": 0.0, "states_at_fermi_level_with_spin_orbit_per_eV_per_atom": 0.6, "dimensions_of_bonding": 2, "is_polar": false, "nearest_neighbours_Å": {"Bi–Te": 3.06, "In–Te": 3.08}, "neighbours": {"Bi": "6 Te (3 at 3.06 and 3 at 3.27 Å) [BiTe₆ octahedron, angles 84 to 93°]", "In": "6 Te at 3.08 Å [InTe₆ octahedron]", "Te1": "3 Bi at 3.06 Å", "Te2": "3 In at 3.08 Å and 3 Bi at 3.27 Å"}, "lowest_mixture_of_other_formulas": [{"formula": "Bi2Te3", "space_group": "R-3m", "share_of_atoms": 0.714, "formation_energy_eV_per_atom": -0.268, "structure_is_from": "the Materials Project"}, {"formula": "InTe", "space_group": "R3m", "share_of_atoms": 0.286, "formation_energy_eV_per_atom": -0.439, "structure_is_by_analogy": true}], "energy_above_that_mixture_meV_per_atom": 36}, "notes_on_the_results": {"notes": ["Through its 6 Te, Bi shares edges with 6 Bi and 3 In, and corners with 3 In. Through its 6 Te, In shares edges with 6 Bi and 6 In, and corners with 6 Bi.", "The strongest bonds, judged by their lengths, form layers, and the shortest contact between those is Te–Te at 3.99 Å.", "No lower state came from starting with parallel or opposed spins."]}, "run_times": {"relaxation_and_ground_state": ["The learned potential PET-MAD, first guess at the structure, which DFT may not use (7 atoms): 11 s on 4 vCPUs (Intel Xeon).", "r²SCAN+rVV10 single point, 4 runs (7 atoms): from 7 s (128 k-points, light settings) to 15 s (49 k-points, spin-polarised) on 4 vCPUs (AMD EPYC), summing to 47 s.", "r²SCAN+rVV10 single point, 3 runs (14 atoms, 64 k-points, spin-polarised, light settings): 9 to 11 s each on 16 vCPUs (AMD EPYC), summing to 29 s.", "r²SCAN+rVV10 relaxation, 2 runs (7 atoms, 7 steps): 9 s (169 k-points) and 13 s (432 k-points) on 16 vCPUs (AMD EPYC).", "r²SCAN+rVV10 single point with band energies (7 atoms, 196 k-points, bands at 111 k-points): 10 s on 16 vCPUs (AMD EPYC).", "r²SCAN+rVV10 single point with density of states (7 atoms, 100 k-points, 800-point k-mesh for the density of states): 7 s on 16 vCPUs (Intel Xeon).", "r²SCAN+rVV10+SOC single point with density of states (7 atoms, 100 k-points, 800-point k-mesh for the density of states): 14 s on 16 vCPUs (AMD EPYC).", "Together these used 26 vCPU-minutes."]}}